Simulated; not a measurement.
{"formula": "LaTiVO6", "space_group": "P3", "property": "elastic stiffness", "method": {"name": "r²SCAN, from the stresses under strains of about 1% with the atoms relaxed, at 0 K", "program": "dft", "known_error": "In our tests of r²SCAN on semiconductors and insulators without moments, the bulk modulus was typically 6% from the measured one (167 crystals), and the shear modulus 4%, mostly too high (57)."}, "notes": ["The constants are the independent ones, in Voigt's notation, with x along a and y in the plane of a and b.", "The first three moduli are a polycrystal's, as Hill's means of Reuss's and Voigt's bounds, and they give the sound speeds and the Debye temperature. The hydrostatic bulk modulus is a single crystal's, in the limit of zero pressure. The minimum conductivity is Cahill's estimate of what vibrations alone would carry in the same solid fully disordered, at high temperature, and isn't the crystal's.", "An elastically stable crystal can still have unstable vibrations.", "The remaining notes are on the crystal's structure and ground state.", "In our tests on thirteen oxides of pentavalent V, the gap in r²SCAN was from 13% narrower than the measured one to 30% wider, and more often wider."], "structure": {"cell": {"a": 5.074, "c": 5.185}, "sites": [["La", "1a", 0, 0, 0], ["Ti", "1b", "1/3", "2/3", 0.4402], ["V", "1c", "2/3", "1/3", 0.5307], ["O", "3d", 0.3833, 0.0112, 0.6907], ["O", "3d", 0.3832, 0.3724, 0.2756]], "relaxed_in": "r²SCAN", "starting_structure": "a calculated one from the Alexandria database"}, "values": {"bulk_modulus_GPa": 132, "shear_modulus_GPa": 50.0, "young_modulus_GPa": 133, "poisson_ratio": 0.33, "elastically_stable": true, "elastic_constants_GPa": {"C11": 242, "C12": 115, "C13": 83.7, "C33": 169, "C44": 49.0, "C14": -4.9, "C15": -28.3}, "density_g_per_cm3": 4.79, "hydrostatic_bulk_modulus_GPa": 128, "bulk_modulus_bounds_GPa": [128, 135], "shear_modulus_bounds_GPa": [43.0, 56.9], "universal_anisotropy_index": 1.7, "bulk_over_shear_modulus": 2.64, "young_moduli_along_x_y_z_GPa": [139, 139, 129], "linear_compressibilities_along_x_y_z_per_TPa": [1.84, 1.84, 4.1], "longitudinal_sound_speed_km_per_s": 6.43, "transverse_sound_speed_km_per_s": 3.23, "mean_sound_speed_km_per_s": 3.62, "debye_temperature_K": 460, "minimum_lattice_thermal_conductivity_W_per_m_K": 1.3}, "ground_state": {"method": "r²SCAN", "program": "dft", "energy_above_hull_meV_per_atom": 94, "magnetic_order": "none"}, "run_times": {"this_property": ["r²SCAN relaxation in a fixed cell for the elastic constants, 4 runs (9 atoms, 180 k-points, 6 steps): 18 to 19 s each on 16 vCPUs (AMD EPYC), summing to 73 s.", "r²SCAN relaxation in a fixed cell for the elastic constants (9 atoms, 180 k-points, 1 step): 13 s on 4 vCPUs (AMD EPYC).", "Together these used 20 vCPU-minutes."]}}